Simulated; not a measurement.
{"formula": "PrTiGe", "space_group": "P4/nmm", "property": "plasma frequency and Fermi velocity", "method": {"name": "r²SCAN", "program": "Our DFT code and BoltzTraP2 26.3.1", "known_error": "In our tests on 28 metals, its plasma frequencies missed the measured ones by 13% in the median and were mostly too high, most of all in the magnets Fe and FeSn, at 1.7 and 2.6 times the measured."}, "notes": ["BoltzTraP2 interpolated the bands from 184 irreducible k-points. The sums over the Fermi surface are at 300 K, without spin–orbit coupling, averaged over magnetic domains. The plasma frequency is Drude's, unscreened. All electrons are taken to have one mean free path λ, which isn't calculated. Correlations that make electrons heavier are left out.", "These are the figures of the magnetic order that is given, and can change much with that order.", "The remaining notes are on the crystal's structure and ground state.", "Pr is calculated as trivalent, with its 4f electrons held in the core, so their moment and levels are left out. Its PAW file is pslibrary's, regenerated with an added f projector that was set by agreement with VASP.", "r²SCAN can give a metal moments that are too large, or that the real one lacks, and can choose the wrong order."], "caution": "The crystal's structure or ground state is in some doubt; see the notes after the results.", "structure": {"origin_choice": 2, "cell": {"a": 4.127, "c": 8.15}, "sites": [["Pr", "2c", 0.25, 0.25, 0.3485], ["Ti", "2a", 0.75, 0.25, 0], ["Ge", "2c", 0.25, 0.25, 0.7816]], "relaxed_in": "r²SCAN", "starting_structure": "a measured one from the Crystallography Open Database"}, "values": {"plasma_frequency_eV": 1.62, "rms_fermi_velocity_1e5_m_per_s": 2.17, "resistivity_times_mean_free_path_1e-16_ohm_m2": 44.4, "lowest_plasma_frequency_eV": 1.59, "highest_plasma_frequency_eV": 1.67, "resistivity_times_mean_free_path_along_best_axis_1e-16_ohm_m2": 39.5, "resistivity_times_mean_free_path_along_worst_axis_1e-16_ohm_m2": 47.2}, "ground_state": {"method": "r²SCAN", "program": "our DFT code", "energy_above_hull_meV_per_atom": 5, "magnetic_order_without_4f_moments": "antiferromagnetic"}, "notes_on_the_results": {"notes": ["The plasma frequency is 1.59 eV in the ab plane and 1.67 along c, with a root mean square of 1.62. On their own k-mesh, these sums have 0.49 states per eV and atom at the Fermi level.", "The resistivity times λ is 47.2 × 10⁻¹⁶ Ω m² in the ab plane and 39.5 along c, with a harmonic mean of 44.4.", "The remaining notes are on the crystal's structure and ground state.", "The crystal lies 5 meV per atom above another structure of this formula, one built by analogy in space group I4/mmm.", "In its magnetic order, a distortion shifts atoms by up to 0.06 Å, which is averaged out in the structure that is given."]}, "run_times": {"this_property": ["Our DFT code, r²SCAN single point with band energies, 5 runs (24 atoms, 180 k-points, spin-polarised): from 82 s (bands at 36 k-points) to 2.9 min (bands at 320 k-points) on 16 vCPUs (AMD EPYC), summing to 10 min.", "BoltzTraP2, band interpolation and Boltzmann transport, 3 runs (24 atoms, 22 bands): from 4 s (36 irreducible k-points) to 6 s (184 irreducible k-points) on 4 vCPUs (AMD EPYC), summing to 14 s.", "Together these used 2.8 vCPU-hours."]}}